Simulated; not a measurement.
{"formula": "Ti8Mo2Mn", "space_group": "C2/m", "property": "magnetic ground state among collinear orders", "method": {"name": "r²SCAN", "program": "dft", "known_error": "On metals of V to Ni other than oxides and halides in our tests, it told rightly whether a magnet has a net moment or is an antiferromagnet in 82 of 96, made strong magnets' net moments 14% too large on average, and gave moments to 13 of 22 that have no magnetic order. Its competing phases and elements may have used any of our builds. Put on one zero, their energies agreed within 0.13 meV per atom in nine of ten, but about one magnetic run in fifty ended in another state."}, "notes": ["The moments are spins alone, and a site's is that within a sphere whose radius is about 0.4 of its atom's shortest bond.", "A label such as Ti1 counts that element's sites, in the structure's order.", "Plain r²SCAN's moments in the antiferromagnetic metals that we tested were about right where the measured ones are large, but 1 to 2 μB too high where those are about 2 μB or less. Plain r²SCAN also gives moments, small or large, to many metals that have no magnetic order."], "caution": "Some of these results are doubtful; see the notes after them.", "structure": {"cell": {"a": 13.255, "b": 4.5, "c": 7.047, "beta": 120.11}, "sites": [["Ti", "4i", 0.1005, 0, 0.4585], ["Ti", "4i", 0.1821, 0, 0.9336], ["Ti", "4i", 0.3558, 0, 0.8004], ["Ti", "4i", 0.4461, 0, 0.2682], ["Mo", "4i", 0.2749, 0, 0.3611], ["Mn", "2a", 0, 0, 0]], "relaxed_in": "r²SCAN", "starting_structure": "a calculated one from the Alexandria database"}, "values": {"magnetic_order": "antiferromagnetic", "kind_of_order_is_decided_in_this_method": true, "net_moment_μB_per_formula_unit": 0.0, "site_moments_μB": {"Ti1": [0.4, -0.4], "Ti2": [0.5, -0.5], "Ti3": [0.23, -0.23], "Ti4": [0.79, -0.79], "Mo": [0.08, -0.08], "Mn": [3.55, -3.55]}, "list_of_orders": [{"order": "parallel spins on Mn with Ti2 and Ti4 opposed", "energy_meV_per_magnetic_atom": -490}, {"order": "the ground state's order (spins opposed in none of the Mn–Mn pairs at 4.48 Å, all at 7.04 Å, all at 7.12 Å and none at 7.16 Å)", "energy_meV_per_magnetic_atom": -446}, {"order": "spins opposed in none of the Mn–Mn pairs at 4.48 Å, none at 7.04 Å, all at 7.12 Å and all at 7.16 Å", "energy_meV_per_magnetic_atom": -439}, {"order": "spins opposed in all of the Mn–Mn pairs at 4.48 Å, none at 7.04 Å, half at 7.12 Å and half at 7.16 Å", "energy_meV_per_magnetic_atom": -134}, {"order": "parallel spins", "energy_meV_per_magnetic_atom": 0}]}, "ground_state": {"method": "r²SCAN", "program": "dft", "energy_above_hull_meV_per_atom": 26}, "notes_on_the_results": {"notes": ["By their coarse meshes of k-points, the list's energies can be several meV off.", "The crystal's relaxation moved far from the starting structure.", "Spins are parallel out to 4.50 Å, and opposed in all of the Mn–Mn pairs at 7.00 Å and in all at 7.05 Å.", "This is the lowest state found from 99 collinear starts. The list's distances and energies, per Mn, are from rougher runs with fewer k-points, on one structure close to the final one. With the two compared states relaxed and with the full k-points, this state lies 75 meV per Mn below the state whose large Mn spins are parallel."]}}